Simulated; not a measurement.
{"formula": "LiPmS2", "space_group": "R-3m", "property": "effective masses", "method": {"name": "r²SCAN without spin–orbit coupling or phonons, as the bare bands' conductivity masses, averaged over each edge's carriers at 300 K", "program": "Our DFT code and BoltzTraP2 26.3.1", "known_error": "We have no test with 4f electrons in the core, and in our tests against HSE06 with spin–orbit coupling, r²SCAN's mean masses were 8% off for the electrons of 12 semiconductors and 13% off for the holes of nine, which were mostly too light."}, "notes": ["A carrier's mass is the harmonic mean over directions.", "The distance to the next band is the least at one k-point, among the states within 0.1 eV of the edge.", "Real 4f levels, which are left out, can lie within the gap, and then take the place of a band edge.", "Coordinates of k are in the reciprocal axes of the conventional cell.", "The remaining notes are on the crystal's structure and ground state.", "Pm is calculated as trivalent, with its 4f electrons held in the core, so their moment and levels are left out. Its PAW file is pslibrary's, regenerated with an added f projector that was set by agreement with VASP.", "The gap in r²SCAN is usually too narrow, but the 4f levels that are left out, above all Pr's and Tb's, can really lie inside a wide gap, and make the real one narrower still."], "caution": "The crystal's structure or ground state is in some doubt; see the notes after the results.", "structure": {"cell": {"a": 4.027, "c": 18.642}, "sites": [["Li", "3a", 0, 0, 0], ["Pm", "3b", 0, 0, 0.5], ["S", "6c", 0, 0, 0.2516]], "relaxed_in": "r²SCAN", "starting_structure": "a calculated one from the Alexandria database"}, "values": {"electron_mass_mₑ": 0.47, "electron_masses_by_direction_mₑ": {"in the ab plane": 0.45, "along c": 0.52}, "electron_density_of_states_mass_mₑ": 1.2, "effective_density_of_conduction_states_at_300_K_per_cm3": 3.2e+19, "conduction_bottom_at": "zone-boundary point k = (0, 0.5, 1)", "distance_to_the_next_conduction_band_eV": 2.86, "hole_mass_mₑ": 0.96, "hole_masses_by_direction_mₑ": {"in the ab plane": 2.3, "along c": 0.44}, "hole_density_of_states_mass_mₑ": 2.1, "effective_density_of_valence_states_at_300_K_per_cm3": 7.4e+19, "valence_top_at": "Γ", "distance_to_the_next_valence_band_eV": 0.16}, "ground_state": {"method": "r²SCAN", "program": "our DFT code", "energy_above_hull_meV_per_atom": 4, "magnetic_order_without_4f_moments": "none"}, "notes_on_the_results": {"notes": ["The remaining notes are on the crystal's structure and ground state.", "Learned potentials relaxed some other structures of this formula and put them higher, and DFT didn't calculate them, so one may still be lower."]}, "run_times": {"this_property": ["Our DFT code, r²SCAN single point with band energies, 5 runs (4 atoms, 108 k-points): from 10 s (bands at 80 k-points) to 12 s (bands at 320 k-points) on 4 vCPUs (Intel Xeon), summing to 54 s.", "BoltzTraP2, band interpolation and Boltzmann transport (4 atoms, 4 bands, 512 irreducible k-points): 7 s on 4 vCPUs (AMD EPYC).", "Together these used 4.1 vCPU-minutes."]}}